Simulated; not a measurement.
{"formula": "KTbMo2O8", "space_group": "Pbcn", "property": "Bader charges", "method": {"name": "r²SCAN, with Bader's analysis of the density", "program": "our DFT code", "known_error": "In our tests on ten compounds of lanthanides with 4f in the core, our DFT code's charge on the lanthanide was 0.03 to 0.08 e higher than VASP's, and no other element's differed by more."}, "notes": ["Sites are numbered by element in the order of the structure's list, and are given only where an element's atoms differ by 0.05 e or more.", "A Bader charge is not an oxidation state: in a salt it's usually smaller, and in an alloy it also counts how the atoms share the space.", "Our own script averages the atoms' charges, and gives any maximum of the density on a bond between two like atoms of a non-metal or metalloid to those atoms.", "The remaining notes are on the crystal's structure and ground state.", "Tb is calculated as trivalent, with its 4f electrons held in the core, so their moment and levels are left out. Its PAW file is pslibrary's, regenerated with an added f projector that was set by agreement with VASP.", "Tb's filled 4f level can really lie above the anions' bands, and narrow the gap greatly.", "The gap in r²SCAN is usually too narrow, unless a real 4f level lies inside it."], "structure": {"cell": {"a": 5.081, "b": 18.442, "c": 7.965}, "sites": [["K", "4c", 0, 0.227, 0.25], ["Tb", "4c", 0, 0.9953, 0.25], ["Mo", "8d", 0.02, 0.3986, 0.512], ["O", "8d", 0.1078, 0.3122, 0.9816], ["O", "8d", 0.2298, 0.4013, 0.3353], ["O", "8d", 0.24, 0.4065, 0.6862], ["O", "8d", 0.2497, 0.465, 0.0028]], "relaxed_in": "r²SCAN", "starting_structure": "a measured one from the Crystallography Open Database"}, "values": {"mean_charges_e": {"K": 0.9, "Tb": 2.29, "Mo": 2.75, "O": -1.09}, "charges_of_unlike_sites_e": {"O1": -0.96, "O2": -1.07, "O3": -1.12, "O4": -1.2}, "mean_basin_volumes_Å3": {"K": 20.6, "Tb": 13.3, "Mo": 10.0, "O": 15.8}}, "ground_state": {"method": "r²SCAN", "program": "our DFT code", "energy_above_hull_meV_per_atom": 0, "magnetic_order_without_4f_moments": "none"}, "notes_on_the_results": {"notes": ["The basins leave out 3% of the cell, where the density is under 0.001 electrons per bohr³."]}, "run_times": {"this_property": ["Our DFT code, r²SCAN single point with Bader charges (48 atoms, 48 k-points): 48 s on 16 vCPUs (AMD EPYC)."]}}